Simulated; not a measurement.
{"material": "amorphous SiO₂/largely crystalline HfO₂ with an oxide layer of 75% Ba and 25% Dy", "family": "dipole layers between amorphous silica and largely crystalline hafnia", "design": {"dopant": "Ba", "codopant": "Dy", "share": 25}, "added_cations_1e14_per_cm2": {"Ba": 5.44, "Dy": 1.81}, "method": "Learned potentials made this structure. NEP89 quenched the two films, and PET-MAD relaxed them, and then, with every mass set to 25 u, melted the middle of the stack at 5000 K, held it at 3200 K for 4.5 ps, cooled it to 1400 K in 9 ps and then to 100 K, and relaxed it. r²SCAN in our DFT code at 500 eV (PAW, Γ point, dipole correction) then relaxed it for up to 12 steps, towards 0.12 eV/Å. Atoms tagged 0 stayed where the potentials put them, and those tagged 2 moved as one body. The undoped stacks' and crystalline oxides' values were calculated beforehand in our DFT code, with the same PAW files. A threshold shift is the vacuum step of a blank, which is the same stack with a layer of HfO₂, less this stack's. The learned potential is poor for open 4f shells, so it melted Y in place of Dy, and only the DFT relaxation tells the two apart. There Dy is trivalent, with its 4f electrons held in the core, so their levels are left out of the gap.", "check_against_measurements": "This method missed its check: for six elements, differences between mean shifts were 0.32 V off, where 0.25 was allowed and predicting no change gives 0.44. That supports a large change's direction, and not its size. The other quantities are unchecked. No measured shift was compared for Ba. Measured with Dy alone, in other stacks: about −0.25 V from a 1 nm cap, of which an unknown share reached the interface (Van Elshocht et al., Journal of Vacuum Science and Technology B 27, 209, 2009).", "limits": "There is no silicon channel, gate metal or fixed charge, and the layer was put at the interface by hand. The potentials have no explicit long-range electrostatics. PET-MAD's energies favour large dipoles more than r²SCAN's do, so it probably exaggerates differences between layers. The slab's free faces can set its gap. The melt's height is fixed by an assumed volume for each oxide, which the added thickness mostly repeats.", "note": "This is one small glass. Its step scatters from glass to glass by 0.6 to 1.2 V, depending on the layer, so only the mean of many is a prediction. A state's shares are as our DFT code divides it among the atoms, and another division would give other shares.", "caution": "Some of these results are doubtful; see the notes after them.", "zero_of_the_shifts": "The blank only adds HfO₂ to HfO₂, which should shift nothing, yet its vacuum step lies 0.26 ± 0.05 V from that of the stack with no layer, for an unknown cause. So the zero of these shifts is unsure by about that much, and those from the blank were mostly more negative than the measured ones.", "threshold_shift_of_all_cells_V": {"mean": -1.202, "standard_error": 0.08, "cells": 128, "mean_from_the_stack_with_no_layer": -0.937}, "r2SCAN": {"vacuum_step_hafnia_less_silica_eV": 0.519, "slab_gap_eV": 3.33, "highest_filled_state_shares": {"O": 0.95, "Si": 0.0, "Hf": 0.03, "Dy": 0.01, "Ba": 0.02}, "lowest_empty_state_shares": {"O": 0.65, "Si": 0.18, "Hf": 0.01, "Dy": 0.03, "Ba": 0.13}, "threshold_shift_V": -2.044, "largest_force_left_eV_per_angstrom": 0.077, "dopants": {"Ba": {"effective_coordination_number": 4.56, "oxygen_bond_angstrom": 2.639, "share_of_its_oxygens_on_Si": 0.45, "share_of_its_oxygens_on_Hf": 0.59}, "Dy": {"effective_coordination_number": 5.12, "oxygen_bond_angstrom": 2.23, "share_of_its_oxygens_on_Si": 0.36, "share_of_its_oxygens_on_Hf": 0.64}}, "Si_O_Si_bridges": 44, "oxygens_on_one_Si": 8, "O_O_bonds": 0}, "structure_from_the_learned_potentials": {"cell_angstrom": [10.5, 10.5, 30.0], "elements": "O Si Si O O O Si O O O O Si O Si Si O Si Si O O O Si Si O O O O O O O O O Si O O O Si Si O O O Si O O O O Si O Si O Si O O O O Si O O Si Si O O Si Si O O Si O Si O O O Hf O O Hf O O Hf O O O Hf Hf Hf O O Hf O O Hf O O Hf O O O Hf O O O O O O Hf Hf O O O O O O O O O O O Hf Hf O O O O O O Hf Hf O O Hf O O Hf Hf Hf O O O O Hf O Hf Hf Hf O Dy Ba O Ba O Ba O O O Dy O Ba O O Ba Ba", "tags": "11011110011110101111101110110111100101000000001100000110011111001001000012212211222112212211122211111112211121121222122111212212221122222111122111111111111111111", "positions_angstrom": [[1.564, 2.334, 9.437], [2.138, 8.694, 9.499], [0.545, 3.571, 9.01], [10.117, 2.042, 13.239], [0.036, 4.36, 10.287], [7.749, 2.713, 12.256], [4.188, 0.61, 12.165], [4.433, 6.752, 5.424], [5.133, 9.379, 5.919], [8.124, 9.479, 10.415], [4.818, 5.446, 9.656], [9.763, 5.635, 10.894], [8.132, 0.231, 12.754], [8.955, 9.348, 7.06], [4.357, 9.168, 15.991], [5.259, 4.156, 5.479], [0.49, 8.041, 12.008], [8.119, 9.233, 12.035], [9.577, 8.613, 12.438], [4.249, 1.949, 9.433], [8.716, 5.092, 11.991], [8.358, 6.497, 8.314], [3.07, 8.375, 13.526], [6.224, 4.933, 12.631], [4.684, 1.631, 13.28], [4.256, 7.725, 7.861], [9.02, 6.539, 9.795], [0.363, 6.426, 11.77], [6.817, 6.023, 8.237], [3.64, 9.699, 12.767], [7.015, 8.256, 12.576], [5.285, 0.255, 10.973], [5.585, 0.944, 9.506], [9.848, 2.943, 8.036], [9.446, 10.3, 8.274], [3.904, 7.062, 13.17], [4.066, 5.213, 5.858], [2.776, 1.344, 9.888], [5.896, 3.523, 7.89], [5.955, 1.586, 5.964], [10.474, 4.151, 5.747], [6.244, 3.152, 6.344], [1.408, 8.662, 8.097], [2.59, 8.597, 5.856], [10.284, 9.016, 6.134], [8.441, 7.936, 7.634], [7.333, 4.207, 11.771], [9.459, 1.228, 10.692], [6.064, 0.06, 6.578], [7.864, 3.404, 6.157], [1.165, 8.214, 6.564], [2.559, 4.74, 5.41], [1.379, 4.453, 7.913], [7.208, 1.24, 9.445], [2.769, 10.23, 9.507], [1.242, 4.994, 6.361], [0.971, 6.608, 6.393], [2.819, 7.155, 9.669], [8.973, 1.581, 12.245], [8.586, 0.334, 9.622], [2.854, 1.37, 11.523], [7.044, 4.168, 10.162], [9.262, 3.897, 6.822], [3.867, 6.323, 8.65], [1.476, 8.22, 13.252], [5.434, 0.229, 8.078], [4.122, 8.143, 6.263], [1.063, 8.758, 10.703], [6.134, 4.733, 8.951], [9.126, 5.378, 7.464], [7.634, 10.082, 6.421], [3.843, 5.244, 7.456], [0.204, 1.877, 18.218], [5.569, 7.627, 22.774], [5.568, 10.35, 22.58], [5.778, 4.499, 17.007], [9.068, 7.626, 22.772], [7.32, 5.14, 24.535], [9.133, 10.414, 20.498], [6.149, 3.512, 19.53], [9.071, 10.35, 22.58], [0.318, 2.7, 24.585], [9.068, 3.848, 24.162], [9.173, 7.236, 20.461], [5.408, 10.159, 20.514], [3.818, 5.141, 24.535], [9.066, 2.376, 22.772], [9.431, 4.898, 17.669], [3.818, 7.949, 24.587], [7.318, 2.699, 24.59], [7.294, 2.047, 18.844], [0.299, 1.059, 20.906], [5.596, 8.462, 19.547], [9.07, 9.097, 24.164], [0.319, 7.949, 24.586], [0.319, 10.391, 24.537], [5.334, 5.31, 15.3], [2.109, 5.151, 20.301], [2.494, 6.121, 18.511], [3.617, 9.09, 20.778], [8.998, 3.292, 18.787], [3.83, 1.033, 20.928], [8.961, 0.738, 18.642], [0.317, 5.141, 24.535], [2.069, 3.847, 24.161], [1.99, 4.59, 17.008], [5.615, 0.804, 18.854], [4.327, 8.218, 17.271], [7.318, 10.39, 24.537], [9.285, 6.677, 18.588], [0.223, 3.316, 16.73], [9.07, 5.1, 22.577], [0.41, 5.839, 16.519], [2.069, 10.349, 22.58], [5.569, 5.101, 22.579], [5.569, 2.376, 22.774], [0.449, 0.572, 16.769], [5.569, 3.847, 24.162], [7.318, 6.512, 23.061], [5.486, 5.896, 18.5], [7.82, 5.194, 16.648], [0.087, 8.962, 20.427], [2.069, 2.375, 22.772], [7.334, 6.266, 20.906], [3.819, 2.7, 24.588], [3.818, 1.26, 23.063], [5.546, 5.188, 20.414], [7.319, 7.948, 24.589], [2.068, 5.1, 22.578], [2.069, 9.096, 24.162], [0.428, 6.248, 20.929], [3.82, 6.412, 20.843], [0.318, 6.511, 23.061], [5.569, 9.097, 24.164], [0.317, 1.261, 23.062], [2.068, 7.627, 22.77], [3.818, 10.391, 24.538], [1.986, 1.188, 18.936], [7.309, 0.978, 20.868], [1.938, 10.205, 20.389], [3.866, 3.708, 17.301], [7.318, 1.261, 23.063], [3.818, 6.512, 23.061], [3.736, 7.764, 19.17], [1.317, 3.86, 18.902], [5.941, 6.902, 13.866], [1.972, 1.285, 15.011], [8.043, 8.82, 20.046], [6.997, 7.898, 17.703], [5.746, 8.729, 15.206], [6.445, 1.001, 14.97], [3.0, 8.704, 15.119], [6.681, 2.633, 16.99], [4.246, 0.26, 16.08], [3.891, 2.293, 19.091], [2.192, 8.978, 18.784], [0.675, 8.443, 17.078], [2.163, 4.073, 15.024], [3.751, 3.976, 20.439], [3.788, 4.243, 13.129], [10.22, 4.409, 14.307]]}, "structure_after_r2SCAN": {"cell_angstrom": [10.5, 10.5, 30.0], "elements": "O Si Si O O O Si O O O O Si O Si Si O Si Si O O O Si Si O O O O O O O O O Si O O O Si Si O O O Si O O O O Si O Si O Si O O O O Si O O Si Si O O Si Si O O Si O Si O O O Hf O O Hf O O Hf O O O Hf Hf Hf O O Hf O O Hf O O Hf O O O Hf O O O O O O Hf Hf O O O O O O O O O O O Hf Hf O O O O O O Hf Hf O O Hf O O Hf Hf Hf O O O O Hf O Hf Hf Hf O Dy Ba O Ba O Ba O O O Dy O Ba O O Ba Ba", "tags": "11011110011110101111101110110111100101000000001100000110011111001001000012212211222112212211122211111112211121121222122111212212221122222111122111111111111111111", "positions_angstrom": [[1.596, 2.354, 9.459], [2.153, 8.71, 9.495], [0.545, 3.571, 9.01], [10.159, 1.989, 13.216], [0.049, 4.366, 10.278], [7.786, 2.673, 12.206], [4.231, 0.501, 12.178], [4.433, 6.752, 5.424], [5.133, 9.379, 5.919], [8.187, 9.43, 10.436], [4.816, 5.441, 9.644], [9.774, 5.638, 10.894], [8.159, 0.197, 12.739], [8.955, 9.348, 7.06], [4.454, 9.004, 16.033], [5.259, 4.156, 5.479], [0.563, 8.032, 12.018], [8.192, 9.185, 12.062], [9.68, 8.647, 12.486], [4.288, 1.944, 9.465], [8.752, 5.062, 11.99], [8.358, 6.497, 8.314], [3.16, 8.268, 13.537], [6.258, 4.887, 12.594], [4.749, 1.456, 13.333], [4.256, 7.725, 7.861], [9.023, 6.532, 9.789], [0.391, 6.439, 11.717], [6.817, 6.023, 8.237], [3.692, 9.561, 12.7], [7.138, 8.162, 12.615], [5.313, 0.19, 10.958], [5.602, 0.914, 9.521], [9.848, 2.943, 8.036], [9.446, 10.3, 8.274], [3.995, 6.947, 13.216], [4.066, 5.213, 5.858], [2.804, 1.342, 9.909], [5.896, 3.523, 7.89], [5.955, 1.586, 5.964], [10.474, 4.151, 5.747], [6.244, 3.152, 6.344], [1.408, 8.662, 8.097], [2.59, 8.597, 5.856], [10.284, 9.016, 6.134], [8.441, 7.936, 7.634], [7.377, 4.173, 11.751], [9.49, 1.2, 10.681], [6.064, 0.06, 6.578], [7.864, 3.404, 6.157], [1.165, 8.214, 6.564], [2.559, 4.74, 5.41], [1.379, 4.453, 7.913], [7.227, 1.188, 9.445], [2.793, 10.24, 9.462], [1.242, 4.994, 6.361], [0.971, 6.608, 6.393], [2.812, 7.153, 9.648], [9.005, 1.543, 12.238], [8.608, 0.294, 9.645], [2.908, 1.293, 11.538], [7.068, 4.16, 10.139], [9.262, 3.897, 6.822], [3.867, 6.323, 8.65], [1.572, 8.108, 13.245], [5.434, 0.229, 8.078], [4.122, 8.143, 6.263], [1.111, 8.789, 10.719], [6.134, 4.733, 8.951], [9.126, 5.378, 7.464], [7.634, 10.082, 6.421], [3.843, 5.244, 7.456], [0.315, 1.638, 18.289], [5.704, 7.36, 22.78], [5.702, 10.083, 22.586], [5.904, 4.297, 17.049], [9.203, 7.359, 22.778], [7.455, 4.873, 24.541], [9.253, 10.168, 20.509], [6.291, 3.334, 19.467], [9.206, 10.082, 22.587], [0.452, 2.432, 24.591], [9.203, 3.58, 24.168], [9.29, 6.977, 20.494], [5.537, 9.944, 20.518], [3.952, 4.874, 24.541], [9.201, 2.109, 22.778], [9.542, 4.654, 17.699], [3.952, 7.682, 24.593], [7.453, 2.432, 24.596], [7.415, 1.823, 18.859], [0.426, 0.82, 20.872], [5.731, 8.281, 19.496], [9.204, 8.829, 24.17], [0.454, 7.681, 24.593], [0.454, 10.124, 24.544], [5.493, 5.135, 15.325], [2.251, 4.902, 20.347], [2.607, 5.883, 18.535], [3.765, 8.837, 20.786], [9.139, 3.057, 18.836], [3.955, 0.786, 20.919], [9.052, 0.495, 18.655], [0.452, 4.874, 24.541], [2.204, 3.579, 24.168], [2.107, 4.383, 17.084], [5.745, 0.604, 18.859], [4.439, 7.962, 17.233], [7.453, 10.122, 24.544], [9.377, 6.421, 18.618], [0.351, 3.094, 16.8], [9.205, 4.833, 22.584], [0.518, 5.624, 16.564], [2.204, 10.082, 22.586], [5.704, 4.834, 22.585], [5.704, 2.108, 22.781], [0.499, 0.335, 16.82], [5.704, 3.58, 24.168], [7.453, 6.244, 23.068], [5.586, 5.711, 18.517], [7.95, 4.984, 16.668], [0.224, 8.726, 20.368], [2.204, 2.108, 22.778], [7.461, 6.016, 20.912], [3.953, 2.432, 24.594], [3.953, 0.993, 23.069], [5.673, 4.952, 20.435], [7.454, 7.681, 24.595], [2.202, 4.833, 22.585], [2.204, 8.829, 24.169], [0.561, 6.004, 20.928], [3.953, 6.173, 20.846], [0.452, 6.244, 23.067], [5.704, 8.83, 24.17], [0.452, 0.993, 23.068], [2.203, 7.36, 22.777], [3.953, 10.123, 24.544], [2.135, 0.939, 18.909], [7.433, 0.747, 20.87], [2.092, 9.958, 20.386], [4.003, 3.491, 17.286], [7.452, 0.994, 23.07], [3.953, 6.244, 23.067], [3.888, 7.524, 19.165], [1.506, 3.587, 18.956], [6.017, 6.784, 13.892], [2.078, 1.066, 15.148], [8.175, 8.568, 20.055], [7.139, 7.688, 17.698], [5.837, 8.61, 15.204], [6.544, 0.789, 15.044], [3.098, 8.638, 15.113], [6.833, 2.432, 16.987], [4.362, 0.092, 16.193], [4.01, 2.063, 19.085], [2.364, 8.752, 18.774], [0.65, 8.197, 17.289], [2.237, 3.897, 15.077], [3.907, 3.735, 20.446], [3.921, 4.054, 13.308], [10.348, 4.291, 14.36]]}, "notes_on_the_results": {"known_limit": "Where our DFT code holds a lanthanide's 4f shell in the core, it uses pslibrary's PAW files with an added f projector. That projector was set by agreement with VASP, so a repeat in VASP isn't wholly independent. "}, "run_times": ["melt and quench of 2 cells with the learned potential PET-MAD, 64 runs (161 atoms): 2,192 to 5,043 s each on 4 vCPUs (AMD EPYC, Intel Xeon).", "r²SCAN relaxation in our DFT code, 128 runs (161 atoms): 113 to 1,314 s each on 16 vCPUs (AMD EPYC, Intel Xeon).", "HSE06 single point in our DFT code, 4 runs (161 atoms): 537 to 1,134 s each on 16 vCPUs (AMD EPYC, Intel Xeon)."]}